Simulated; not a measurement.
{"formula": "Cu12Sb3AsS16", "space_group": "Amm2", "property": "band gap", "method": {"name": "HSE06, without phonons or spin–orbit coupling, but for the values that name the coupling", "program": "dft", "known_error": "In our tests on 80 compounds of Cu or Ag, HSE06 missed the measured gap by 0.35 eV on average, and was usually too narrow."}, "notes": ["Whether the gap is direct is left open, since the calculated cell is nearly 4 copies of a smaller one, whose bands it folds together.", "The change that spin–orbit coupling makes to the gap is from HSE06 made self-consistent with it.", "The remaining notes are on the crystal's structure and ground state.", "r²SCAN puts Cu's and Ag's filled d levels too high, so such a compound's gap is typically 0.6 to 1.1 eV too narrow, and can close."], "structure": {"cell": {"a": 15.115, "b": 7.553, "c": 10.681}, "sites": [["Cu", "2a", 0, 0, 0.0002], ["Cu", "2b", 0.5, 0, 0], ["Cu", "4c", 0.2559, 0, 0.4985], ["Cu", "8f", 0.1261, 0.2489, 0.2496], ["Cu", "8f", 0.379, 0.2481, 0.2489], ["Sb", "2a", 0, 0, 0.4998], ["Sb", "4c", 0.2506, 0, 0.9996], ["As", "2b", 0.5, 0, 0.4979], ["S", "4c", 0.1194, 0, 0.8684], ["S", "4c", 0.1332, 0, 0.37], ["S", "4c", 0.3783, 0, 0.3711], ["S", "4c", 0.3809, 0, 0.8673], ["S", "4d", 0, 0.2384, 0.1327], ["S", "4e", 0.5, 0.2515, 0.1215], ["S", "8f", 0.2521, 0.2392, 0.6321]], "relaxed_in": "r²SCAN", "starting_structure": "a calculated one from the Materials Project"}, "values": {"band_gap_eV": 0.48, "gap_type": null, "least_direct_gap_eV": null, "band_gap_with_spin_orbit_eV": 0.47}, "ground_state": {"method": "r²SCAN", "program": "dft", "energy_above_hull_meV_per_atom": 19, "band_gap_eV": 0.0, "band_gap_with_spin_orbit_eV": 0.0, "magnetic_order": "none"}, "run_times": {"this_property": ["HSE06 single point with band energies, 4 runs (32 atoms): from 1.8 min (16 k-points, bands at 4 k-points) to 2.4 min (16 k-points, bands at 8 k-points) on 32 vCPUs (AMD EPYC), summing to 8.7 min.", "HSE06 single point with band energies, 2 runs (32 atoms, 12 k-points): 2.4 min (bands at 4 k-points) and 3.1 min (bands at 8 k-points) on 16 vCPUs (AMD EPYC).", "HSE06 single point, 2 runs (32 atoms): 2.8 min (16 k-points) and 5.6 min (32 k-points) on 32 vCPUs (AMD EPYC).", "HSE06 single point (32 atoms, 12 k-points): 5.0 min on 16 vCPUs (AMD EPYC).", "HSE06+SOC single point (32 atoms, 16 k-points): 5.0 min on 32 vCPUs (AMD EPYC).", "HSE06+SOC single point with band energies (32 atoms, 16 k-points, bands at 4 k-points): 42 min on 16 vCPUs (Intel Xeon).", "Together these used 26 vCPU-hours."]}}